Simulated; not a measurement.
{"material": "amorphous Ge₀.₉Ga₀.₁O₁.₉₅ on monolayer WSe₂", "family": "amorphous insulators on monolayer channels", "design": {"channel": "WSe2", "host": "Ge", "guest": "Ga", "share": 0.1, "nitrogen": 0}, "what": "one cell of amorphous Ge₀.₉Ga₀.₁O₁.₉₅", "formula": "Ga4Ge35O76", "method": "Quenched from the melt with the learned potential PET-MAD, which also gave the vibrations, and relaxed with its cell in r²SCAN (our DFT code). The gap with vibrations is from one snapshot, so its difference from the gap at rest is noisy. A gap is at Γ. It passes over one filled level for every 20 anions, and up to as many empty ones that are spread over fewer than ten atoms. The optical permittivity is from r²SCAN in VASP.", "check_against_measurements": {"summary": "This method failed its check, against 20 barriers for holes by photoemission on MoS₂ and WS₂ of one or more layers. A change of insulator was 1.31 eV off (root mean square), where 0.5 was allowed and predicting no change gives 1.28. The values were 1.0 eV off, and the worst, one each of TiO₂ and ZnO, 2.5 eV. Three changes of channel on silica were 0.95 eV off, against 0.57. Six conduction edges by internal photoemission were from 0.4 eV too low to 1.4 eV too high. These figures are from before hydrogen was tethered to the anions in the melt. The channel's gap, which the barrier for electrons subtracts, is unchecked, as are the density, the permittivity and the bonds.", "properties": {}}, "caveats": ["By our own rule, a cell is partly crystallised if its cations' strongest Bragg peak is over half a perfect crystal's. Glassy ones have 0.15 to 0.4 of it, and some lie between.", "The hybrid's gaps of these glasses can miss those of real films by about 2 eV either way. Silica's is 9.9 eV against a measured 8.9 (Afanas'ev and Stesmans, 2000)."], "quench_ps": 15.0, "partly_crystallised": false, "density_g_cm3": 3.582, "optical_permittivity_zz": 2.583, "gap_ev": {"r2scan": 3.32, "hse06": 4.505, "dielectric_dependent_pbe0": 6.708, "dielectric_dependent_pbe0_with_vibrations": 6.574}, "cations": {"Ga": {"anions_around": 3.75, "median_bond_angstrom": 1.825}, "Ge": {"anions_around": 4.029, "median_bond_angstrom": 1.749}}, "largest_force_left_ev_angstrom": 0.057, "structure_from_learned_potential": {"lattice_angstrom": [[12.279, 0.0, 0.0], [0.0, 12.279, 0.0], [0.0, 0.0, 12.279]], "sites_fractional": [["O", 0.8367, 0.4158, 0.2131], ["Ge", 0.0888, 0.8659, 0.8096], ["Ge", 0.3653, 0.3412, 0.6293], ["O", 0.7395, 0.1089, 0.9391], ["O", 0.8806, 0.7272, 0.9343], ["O", 0.9663, 0.8245, 0.3949], ["O", 0.0638, 0.5494, 0.675], ["Ge", 0.504, 0.4116, 0.1037], ["O", 0.0945, 0.166, 0.4227], ["O", 0.4604, 0.2928, 0.3371], ["O", 0.2728, 0.3888, 0.7257], ["O", 0.7619, 0.162, 0.5559], ["O", 0.6116, 0.3921, 0.1937], ["O", 0.7321, 0.7576, 0.7418], ["O", 0.444, 0.129, 0.8886], ["Ge", 0.7448, 0.4941, 0.516], ["O", 0.4141, 0.0869, 0.4358], ["O", 0.8487, 0.1887, 0.1301], ["O", 0.6059, 0.7073, 0.927], ["O", 0.1692, 0.9681, 0.3601], ["Ge", 0.7222, 0.9696, 0.9284], ["Ge", 0.8439, 0.1967, 0.9853], ["Ge", 0.2981, 0.5236, 0.22], ["O", 0.5995, 0.4916, 0.8276], ["Ge", 0.2045, 0.3147, 0.8255], ["O", 0.6348, 0.1229, 0.3561], ["Ge", 0.2375, 0.8699, 0.2831], ["Ge", 0.1205, 0.2048, 0.285], ["Ge", 0.0806, 0.7449, 0.4194], ["O", 0.6665, 0.5851, 0.6002], ["O", 0.5003, 0.2907, 0.0292], ["O", 0.5614, 0.7459, 0.316], ["O", 0.9865, 0.7911, 0.743], ["O", 0.1797, 0.045, 0.9677], ["O", 0.8985, 0.5155, 0.8275], ["Ga", 0.5897, 0.4833, 0.6863], ["O", 0.1176, 0.107, 0.182], ["O", 0.8689, 0.6706, 0.6254], ["O", 0.3828, 0.8716, 0.5825], ["Ge", 0.7465, 0.7371, 0.5763], ["O", 0.1104, 0.5906, 0.9113], ["Ge", 0.8851, 0.2839, 0.2294], ["O", 0.248, 0.9202, 0.1514], ["O", 0.4885, 0.0242, 0.6809], ["Ga", 0.8573, 0.4581, 0.9602], ["O", 0.4986, 0.7351, 0.7253], ["O", 0.0509, 0.9997, 0.787], ["O", 0.4284, 0.6766, 0.4887], ["Ge", 0.7662, 0.1349, 0.4137], ["Ge", 0.6023, 0.7859, 0.8112], ["Ge", 0.6638, 0.2467, 0.6132], ["Ga", 0.3889, 0.0571, 0.5762], ["O", 0.7588, 0.6679, 0.4426], ["O", 0.0403, 0.6164, 0.4589], ["O", 0.6854, 0.4475, 0.3967], ["Ge", 0.9661, 0.58, 0.5765], ["O", 0.2816, 0.4708, 0.3526], ["Ge", 0.9846, 0.7808, 0.0209], ["Ge", 0.6227, 0.5649, 0.9453], ["O", 0.836, 0.9267, 0.8524], ["O", 0.0245, 0.3013, 0.2501], ["O", 0.2514, 0.2539, 0.2832], ["O", 0.1611, 0.7491, 0.3019], ["O", 0.7168, 0.6061, 0.2277], ["O", 0.1623, 0.184, 0.7893], ["Ge", 0.4858, 0.7672, 0.5851], ["Ge", 0.4933, 0.1426, 0.7582], ["O", 0.0263, 0.6779, 0.107], ["O", 0.697, 0.9159, 0.0567], ["O", 0.0819, 0.3805, 0.8424], ["O", 0.6166, 0.2152, 0.7446], ["O", 0.7415, 0.5355, 0.0115], ["Ge", 0.388, 0.2145, 0.9896], ["O", 0.8314, 0.2445, 0.3556], ["Ge", 0.5155, 0.1821, 0.4066], ["O", 0.3785, 0.4186, 0.1681], ["Ge", 0.3271, 0.3365, 0.3692], ["O", 0.5476, 0.2385, 0.5337], ["O", 0.8067, 0.3208, 0.938], ["Ge", 0.9028, 0.9224, 0.4764], ["O", 0.9751, 0.1572, 0.944], ["O", 0.8843, 0.4726, 0.5262], ["O", 0.0139, 0.9873, 0.5432], ["O", 0.1881, 0.528, 0.1341], ["O", 0.6165, 0.8049, 0.5499], ["Ge", 0.2425, 0.8682, 0.6111], ["O", 0.0954, 0.8314, 0.9462], ["O", 0.233, 0.0144, 0.5753], ["Ge", 0.4279, 0.7194, 0.3493], ["O", 0.3436, 0.129, 0.0953], ["Ge", 0.2221, 0.0529, 0.1019], ["O", 0.164, 0.7896, 0.5284], ["O", 0.9341, 0.8852, 0.102], ["O", 0.3697, 0.6448, 0.2432], ["O", 0.7654, 0.8284, 0.2811], ["O", 0.3644, 0.8471, 0.342], ["Ge", 0.6978, 0.7118, 0.3198], ["Ge", 0.0376, 0.513, 0.8125], ["Ge", 0.8597, 0.7925, 0.8085], ["Ge", 0.1253, 0.0386, 0.4733], ["O", 0.3856, 0.2025, 0.6748], ["Ga", 0.7981, 0.8748, 0.1501], ["O", 0.3002, 0.3107, 0.507], ["O", 0.6982, 0.3863, 0.6183], ["O", 0.9805, 0.4553, 0.0471], ["O", 0.216, 0.8433, 0.7464], ["O", 0.8433, 0.0189, 0.3895], ["O", 0.6089, 0.9234, 0.8487], ["Ge", 0.7127, 0.4673, 0.2556], ["Ge", 0.0851, 0.1027, 0.8775], ["O", 0.5131, 0.5325, 0.0314], ["O", 0.8118, 0.87, 0.5683], ["Ge", 0.077, 0.5564, 0.0498], ["O", 0.284, 0.3015, 0.9442], ["O", 0.4674, 0.4361, 0.6206]]}, "structure_after_r2scan": {"lattice_angstrom": [[12.131, -0.105, -0.249], [-0.105, 12.826, 0.062], [-0.249, 0.062, 12.034]], "sites_fractional": [["O", 0.8357, 0.4085, 0.2112], ["Ge", 0.0943, 0.8739, 0.8208], ["Ge", 0.3619, 0.3347, 0.625], ["O", 0.7442, 0.1007, 0.9131], ["O", 0.8867, 0.7165, 0.9256], ["O", 0.9644, 0.8413, 0.3886], ["O", 0.0708, 0.5662, 0.6833], ["Ge", 0.4993, 0.4231, 0.1017], ["O", 0.1027, 0.1609, 0.4185], ["O", 0.4582, 0.2819, 0.3242], ["O", 0.264, 0.3792, 0.7133], ["O", 0.7636, 0.1681, 0.5581], ["O", 0.6049, 0.4081, 0.2008], ["O", 0.7307, 0.7605, 0.7365], ["O", 0.4551, 0.1376, 0.899], ["Ge", 0.7498, 0.4938, 0.5234], ["O", 0.4095, 0.0883, 0.437], ["O", 0.8283, 0.1926, 0.1188], ["O", 0.6228, 0.7013, 0.9291], ["O", 0.1957, 0.972, 0.3721], ["Ge", 0.7305, 0.9656, 0.9221], ["Ge", 0.8402, 0.1925, 0.9719], ["Ge", 0.2923, 0.5183, 0.2265], ["O", 0.5782, 0.4994, 0.821], ["Ge", 0.1965, 0.3121, 0.818], ["O", 0.6288, 0.1196, 0.3541], ["Ge", 0.2509, 0.8777, 0.2878], ["Ge", 0.1181, 0.2022, 0.2786], ["Ge", 0.0791, 0.7646, 0.4236], ["O", 0.6657, 0.5786, 0.5978], ["O", 0.4986, 0.3054, 0.0298], ["O", 0.5544, 0.6797, 0.3107], ["O", 0.9961, 0.8003, 0.7426], ["O", 0.1865, 0.0512, 0.966], ["O", 0.8967, 0.5087, 0.8179], ["Ga", 0.5871, 0.48, 0.6787], ["O", 0.1216, 0.1011, 0.1834], ["O", 0.8692, 0.6788, 0.6369], ["O", 0.3854, 0.8738, 0.5873], ["Ge", 0.747, 0.7426, 0.5747], ["O", 0.1109, 0.5816, 0.9226], ["Ge", 0.8735, 0.279, 0.2227], ["O", 0.2608, 0.9327, 0.1558], ["O", 0.4914, 0.0367, 0.688], ["Ga", 0.8511, 0.4441, 0.9462], ["O", 0.4975, 0.7336, 0.7266], ["O", 0.0492, 0.9995, 0.7923], ["O", 0.4136, 0.6808, 0.4922], ["Ge", 0.7623, 0.1345, 0.4147], ["Ge", 0.606, 0.7808, 0.8136], ["Ge", 0.6673, 0.251, 0.6128], ["Ga", 0.3877, 0.0748, 0.5825], ["O", 0.7646, 0.6752, 0.4453], ["O", 0.0358, 0.6409, 0.463], ["O", 0.6959, 0.4527, 0.3966], ["Ge", 0.9692, 0.5984, 0.583], ["O", 0.3043, 0.4636, 0.3613], ["Ge", 0.9866, 0.7672, 0.0246], ["Ge", 0.621, 0.563, 0.9411], ["O", 0.8436, 0.9138, 0.8566], ["O", 0.0161, 0.2876, 0.2396], ["O", 0.2408, 0.2694, 0.2683], ["O", 0.1625, 0.7688, 0.3088], ["O", 0.7432, 0.6052, 0.2278], ["O", 0.1436, 0.1888, 0.783], ["Ge", 0.4804, 0.769, 0.585], ["Ge", 0.5008, 0.1499, 0.7661], ["O", 0.0261, 0.6653, 0.1113], ["O", 0.708, 0.9332, 0.0592], ["O", 0.081, 0.3839, 0.8373], ["O", 0.6211, 0.2251, 0.747], ["O", 0.7379, 0.5141, 0.0051], ["Ge", 0.391, 0.22, 0.9929], ["O", 0.8265, 0.2389, 0.3521], ["Ge", 0.512, 0.1784, 0.4025], ["O", 0.3704, 0.4287, 0.1573], ["Ge", 0.3306, 0.3304, 0.363], ["O", 0.5474, 0.2383, 0.5301], ["O", 0.8105, 0.31, 0.9124], ["Ge", 0.9015, 0.9283, 0.4767], ["O", 0.9762, 0.15, 0.9543], ["O", 0.892, 0.4884, 0.5358], ["O", 0.0166, 0.9938, 0.5414], ["O", 0.165, 0.5072, 0.1605], ["O", 0.6118, 0.7976, 0.5409], ["Ge", 0.2481, 0.8798, 0.6234], ["O", 0.097, 0.8306, 0.9584], ["O", 0.2374, 0.0209, 0.5876], ["Ge", 0.4226, 0.709, 0.3476], ["O", 0.3495, 0.1384, 0.1021], ["Ge", 0.23, 0.0584, 0.1049], ["O", 0.1552, 0.8087, 0.543], ["O", 0.9344, 0.8584, 0.1136], ["O", 0.3395, 0.6457, 0.2467], ["O", 0.7333, 0.8248, 0.2754], ["O", 0.3843, 0.8401, 0.3308], ["Ge", 0.6964, 0.7005, 0.3168], ["Ge", 0.0387, 0.5129, 0.8144], ["Ge", 0.8666, 0.7886, 0.8015], ["Ge", 0.1319, 0.0395, 0.474], ["O", 0.3865, 0.2051, 0.6809], ["Ga", 0.7966, 0.8657, 0.1531], ["O", 0.3022, 0.2918, 0.4992], ["O", 0.7014, 0.3862, 0.6194], ["O", 0.9719, 0.4467, 0.0435], ["O", 0.225, 0.8603, 0.7627], ["O", 0.8334, 0.0207, 0.3915], ["O", 0.6118, 0.9123, 0.8483], ["Ge", 0.7209, 0.4723, 0.2538], ["Ge", 0.0821, 0.1041, 0.8779], ["O", 0.5113, 0.5399, 0.0292], ["O", 0.8146, 0.8702, 0.5686], ["Ge", 0.0676, 0.5455, 0.0583], ["O", 0.2819, 0.2947, 0.9378], ["O", 0.4645, 0.426, 0.6114]]}, "run_times": ["r²SCAN and HSE06 on the channel in our DFT code, 2 runs (3 to 12 atoms): 24 to 45 s each on 16 vCPUs (AMD EPYC, Intel Xeon).", "melt, quench and vibrations of the glass with PET-MAD, 6 runs (115 atoms): 2,161 to 2,364 s each on 4 vCPUs (AMD EPYC).", "r²SCAN relaxation of the glass in our DFT code, 6 runs (115 atoms): 174 to 769 s each on 16 vCPUs (AMD EPYC, Intel Xeon).", "levels of the glass in our DFT code, once with HSE06 and twice with dielectric-dependent PBE0, 6 runs (115 atoms): 509 to 985 s each on 16 vCPUs (AMD EPYC, Intel Xeon).", "melt and quench of the film with PET-MAD, 16 runs (142 atoms): 1,406 to 2,376 s each on 4 vCPUs (AMD EPYC, Intel Xeon).", "relaxation of the sheet on the film with PET-MAD and D3, 16 runs (178 atoms): 425 to 786 s each on 4 vCPUs (AMD EPYC).", "r²SCAN+rVV10 relaxation of the stack in our DFT code, 16 runs (178 atoms): 83 to 462 s each on 16 vCPUs (AMD EPYC, Intel Xeon)."]}